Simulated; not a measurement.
{"formula": "V2SiO4", "space_group": "Pnma", "property": "lattice thermal conductivity", "of": {"temperature_K": 300}, "method": {"name": "the phonons' Boltzmann equation with three-phonon, four-phonon and isotope scattering but none by spins, and wave-like tunnelling between branches, on forces from r²SCAN+U", "program": "The DFT code, phono3py 4.13 and FourPhonon 1.3, with our own scripts for the force constants", "known_error": "In our test of r²SCAN near 300 K on 44 crystals that are bonded in three dimensions, it lay typically 13% above single crystals' measured values and 50% above polycrystals', and one in ten was off by a factor of 2. None of those was a metal or a magnet, or held hydrogen."}, "notes": ["The crystal is taken as perfectly ordered, and any mixing of its elements on one kind of site, as in a solid solution, would usually lower the conductivity, and greatly if their masses differ widely.", "The conductivity is a mean over directions, for the perfect lattice as it is at 0 K, whether or not that survives to this temperature.", "The force constants were fitted to the forces in 50 randomly displaced supercells, with Born charges found by perturbation theory with PBEsol+U, on the crystal as relaxed in that, with a U of 2.4 eV on V.", "The strongest bonds set the cubic forces' share, which says little of a loosely held atom.", "The carriers' medians are weighted by the heat that each mode carries, and that of the free path needn't be the product of the other two. These medians follow whichever modes still carry the heat, so more scattering can raise them.", "Branches are counted from the lowest at each wavevector.", "The phonons' mesh has 189 wavevectors, and a listed mode's share of the heat is that of all its equivalent wavevectors together. The modes nearest Γ also stand for the longer waves that the mesh misses, so their shares, and those of the lowest frequencies, depend on the mesh.", "Tunnelling between branches is in the conductivity, and is left out of the shares of the heat and of the medians.", "The grains' walls are taken to scatter every phonon. The values by axis within one grain have the bulk crystal's tunnelling.", "An element's sites are numbered in the order in which the structure lists them.", "The heat capacity and the diffusivity too are the vibrations' alone.", "Wavevectors q are in the reciprocal axes of the conventional cell.", "The remaining notes are on the crystal's structure and ground state.", "A non-collinear magnetic order, of which none was calculated, may be lower.", "In our tests on oxides, the gap in r²SCAN with a U missed measured ones by 0.5 eV on average, and was about as often too wide as too narrow.", "r²SCAN+U can choose the wrong magnetic order, or give one to a crystal that really has none."], "caution": "The crystal's structure or ground state is in some doubt; see the notes after the results.", "structure": {"cell": {"a": 10.484, "b": 6.076, "c": 4.862}, "sites": [["V", "4a", 0, 0, 0], ["V", "4c", 0.2274, 0.25, 0.494], ["Si", "4c", 0.4053, 0.25, 0.9281], ["O", "4c", 0.05, 0.25, 0.7066], ["O", "4c", 0.405, 0.25, 0.2605], ["O", "8d", 0.1614, 0.5362, 0.2786]], "relaxed_in": "r²SCAN+U (U = 1 eV on V)", "starting_structure": "a calculated one from the Alexandria database"}, "values": {"conductivity_W_per_m_K": 20, "conductivity_by_axis_W_per_m_K": {"a": 16, "b": 20, "c": 25}, "isotopically_pure_conductivity_W_per_m_K": 20, "conductivity_in_100_nm_grains_W_per_m_K": 10, "conductivity_by_axis_within_one_100_nm_grain_W_per_m_K": {"a": 7.3, "b": 10, "c": 13}, "frequency_below_which_heat_is_carried_in_100_nm_grains_cm-1": {"50%": 113, "90%": 257}, "percent_of_heat_by_the_lowest_three_branches_in_100_nm_grains": 51, "lattice_thermal_diffusivity_mm2_per_s": 7.7, "isochoric_heat_capacity_MJ_per_m3_K": 2.59, "heat_carriers": {"median_free_path_nm": 86, "median_speed_km_per_s": 3.9, "median_lifetime_ps": 19, "percent_of_heat_capacity_that_carries_half_the_heat": 1.0}, "frequency_below_which_heat_is_carried_cm-1": {"50%": 85, "90%": 195}, "percent_of_heat_by_frequency_cm-1": {"0 to 50": 19, "50 to 100": 42, "100 to 150": 22, "150 to 200": 8, "200 to 250": 4, "250 to 300": 3, "over 300": 3}, "percent_of_heat_by_branch": {"1": 31, "2": 20, "3": 17, "4": 6, "5": 6, "6": 2, "7 to 84": 18}, "modes_that_carry_the_most_heat": [{"branch": 3, "at": "q = (0, 0, 1/9)", "equivalent_wavevectors": 2, "frequency_cm-1": 62, "speed_km_per_s": 8.0, "lifetime_ps": 62, "percent_of_heat": 4.3}, {"branch": 1, "at": "q = (0, 1/7, 0)", "equivalent_wavevectors": 2, "frequency_cm-1": 32, "speed_km_per_s": 4.0, "lifetime_ps": 200, "percent_of_heat": 3.5}, {"branch": 1, "at": "q = (1/3, 0, 1/9)", "equivalent_wavevectors": 4, "frequency_cm-1": 51, "speed_km_per_s": 3.9, "lifetime_ps": 73, "percent_of_heat": 2.9}, {"branch": 1, "at": "q = (0, 1/7, 1/9)", "equivalent_wavevectors": 4, "frequency_cm-1": 40, "speed_km_per_s": 3.7, "lifetime_ps": 100, "percent_of_heat": 2.8}, {"branch": 2, "at": "q = (1/3, 1/7, 1/9)", "equivalent_wavevectors": 8, "frequency_cm-1": 61, "speed_km_per_s": 4.0, "lifetime_ps": 38, "percent_of_heat": 2.6}, {"branch": 3, "at": "q = (1/3, 0, 0)", "equivalent_wavevectors": 2, "frequency_cm-1": 72, "speed_km_per_s": 6.4, "lifetime_ps": 36, "percent_of_heat": 2.5}, {"branch": 1, "at": "q = (1/3, 0, 0)", "equivalent_wavevectors": 2, "frequency_cm-1": 42, "speed_km_per_s": 3.9, "lifetime_ps": 97, "percent_of_heat": 2.5}, {"branch": 3, "at": "q = (0, 1/7, 1/9)", "equivalent_wavevectors": 4, "frequency_cm-1": 87, "speed_km_per_s": 7.8, "lifetime_ps": 19, "percent_of_heat": 2.3}], "heat_capacity_weighted_anharmonic_linewidth_percent_of_frequency": 0.73, "cubic_forces_at_classical_thermal_displacements_percent_of_harmonic": 15, "four_phonon_percent_of_heat_carrying_phonons_scattering": 4, "tunnelling_percent_of_conductivity": 2}, "ground_state": {"method": "r²SCAN+U", "program": "dft", "energy_above_hull_meV_per_atom": 27, "magnetic_order": "antiferromagnetic", "kind_of_order_is_decided_in_this_method": false}, "notes_on_the_results": {"notes": ["The forces are those of the antiferromagnetic state that was calculated, at 0 K. Its spins then have less symmetry than the crystal, so the fit averages the force constants over their domains, and misses the harmonic forces by 1.0%. Heat that the spins carry is left out, and so is their scattering of phonons. That scattering would lower the lattice's part, above all where the spins are disordered. In our test at 300 K, MnF₂, MnO and MnTe, and NiO and Fe₂O₃ with a U, came out at 0.7 to 1.4 times their measured conductivities, but Cr₂O₃ at 3.4 times.", "The conductivity would be 4% higher without four-phonon scattering, and unchanged in the relaxation-time approximation.", "Our own correction for the longest sound waves, which phono3py's mesh samples poorly, gives 16% of the conductivity.", "Tunnelling isn't calculated again for the mean values without four-phonon scattering, with one isotope of each element and in grains, but is held at 0.38 W/(m K).", "By the fitted force constants, the lowest optical mode at Γ is 104 cm⁻¹, moving the atoms mostly along b, with 53% of its kinetic energy on V (48% on V1), 34% on O (14% on O1 and 10% on O2) and 14% on Si; and the lowest mode of the waves that double the cell, at q = (1/2, 0, 0), is 62 cm⁻¹, moving the atoms mostly along b, with 53% of its kinetic energy on V (29% on V1 and 24% on V2), 33% on O (16% on O3) and 14% on Si.", "A separate calculation of its harmonic spectrum, by frozen waves, found no imaginary mode at its own wavevectors.", "The remaining notes are on the crystal's structure and ground state.", "The crystal lies 27 meV per atom above another structure of this formula, one from the Materials Project in space group Fd-3m.", "The magnetic order is undecided, since the lowest states are too close to rank with confidence.", "In its magnetic order, a distortion shifts atoms by up to 0.04 Å, which is averaged out in the structure that is given."]}, "run_times": {"this_property": ["Drawing of randomly displaced supercells: 3 s on 4 vCPUs (AMD EPYC).", "r²SCAN+U single point, 54 runs (spin-polarised): from 20 s (112 atoms, 2 k-points) to 89 s (140 atoms, 6 k-points) on 16 vCPUs (AMD EPYC), summing to 39 min.", "PBEsol+U single point (28 atoms, 36 k-points, spin-polarised): 49 s on 4 vCPUs (AMD EPYC).", "PBEsol+U single point (28 atoms, 126 k-points, spin-polarised): 26 s on 16 vCPUs (AMD EPYC).", "PBEsol+U relaxation (28 atoms, 36 k-points, spin-polarised, 5 steps): 19 s on 16 vCPUs (AMD EPYC).", "PBEsol+U single point with band energies, 3 runs (28 atoms, 126 k-points, spin-polarised): from 36 s (bands at 15 k-points) to 58 s (bands at 93 k-points) on 16 vCPUs (AMD EPYC), summing to 2.2 min.", "PBEsol+U DFPT permittivity and Born charges with their ground state (28 atoms, 48 k-points, 192-point k-mesh for the field's response in a reduced basis, spin-polarised): 6.7 min on 16 vCPUs (AMD EPYC).", "phono3py and FourPhonon, phonon Boltzmann transport with three-phonon scattering and randomly sampled four-phonon processes, after a fit of force constants to given forces (28 atoms, 189 three-phonon q-points): 5.5 min on 16 vCPUs (AMD EPYC).", "Together these used 14 vCPU-hours."]}}